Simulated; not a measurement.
{"property": "capture of carriers at a defect's level", "host": "monoclinic ZrO₂", "formula": "ZrO2", "space_group": "P2_1/c", "defect": "Ba on a site of Zr", "symbol": "Ba_Zr", "level": "(+2/+1)", "series": ["Capture at the levels of Ba_Zr in monoclinic ZrO₂", "Capture at the (+2/+1) level of Ba_Zr in monoclinic ZrO₂, alone and with a neighbouring defect", "Capture at the (+2/+1) level of defects on a site of Zr in monoclinic ZrO₂", "Capture at the (+2/+1) level of Ba on a cation's site, in several hosts"], "method": "Every value is calculated by DFT, and not measured, in our plane-wave PAW DFT code. Each is under its method's name: the screened hybrid HSE06; DD-r²SCAN, which is r²SCAN with a share of 1/ε∞ = 0.206 of unscreened exact exchange; the middle-range hybrid HISS; or plain r²SCAN, whose gap is too narrow. The cell has 144 sites, on r²SCAN's lattice, with one mean-value k-point and smooth cutoffs centred on 510 eV (HSE06 and HISS) and 540 eV (DD-r²SCAN and r²SCAN). Each charge's start came from a search of many sites, shapes and spins in r²SCAN and HSE06, on an earlier build. HSE06 relaxed those starts. To find two states that a downhill path joins, one charge's structure is then given the other charge and relaxed. Each method relaxed both states at those spins, and followed each along the line through the minima, with closed shells kept unpolarised. Lower electronic states were searched for at both minima's structures, and not at the other points. The points take a looser SCF tolerance than the default, which moved a test's energy by under 0.2 meV. Where the carrier leaves its orbital on the defect, the difference of the two curves is extended as a straight line. Levels have Kumagai and Oba's correction (Phys. Rev. B 89, 195205), and count from that method's own band edges. The ions beyond the cell are added, as a second vibration that a point charge displaces, to the relaxation energies, Huang–Rhys factors, light, barriers and cross-sections. Cross-sections follow Alkauskas, Yan and Van de Walle (Phys. Rev. B 90, 075202), on each method's anharmonic curves. All take HSE06's electron–phonon coupling with the bands within 26 meV of the edge, uncorrected for the cell's charge, and a point charge's Sommerfeld factor at HSE06's harmonic mean mass. That analysis is by our own code. There is no spin–orbit coupling, dispersion term, vibrational entropy or narrowing of the gap by vibrations.", "lab_check": {"result": "This kind missed most of the marks that were set before it was compared with measurements. Only its levels passed. The figures are HSE06's, mostly for Si, Ge and GaN, and no gate oxide or silicon nitride was checked.", "levels": "Passed in HSE06 and DD-r²SCAN, and missed in the other two. 55 of 57 were found, and missed by 0.13 eV on average (10% of the gap), and by up to 0.67. DD-r²SCAN's missed by 0.13, HISS's by 0.18 and r²SCAN's by 0.28. Differences within a host missed by 0.14 eV, which is 90% of their mean size, though those over 0.2 eV had the right sign in 93% of pairs. The only three in oxides (Ga₂O₃ and ZnO) were all about 0.4 eV too shallow (34 to 71% of their depth). HSE06's gaps of GaN and AlN are 8% too narrow, and the other hybrids' 5 to 16% too wide. Oxides' gaps may be further off.", "relaxation_energies": "Missed. 20 were too large by 0.17 eV on average (53% of the measured mean), as an offset and not a factor, and the other hybrids' were larger still. In GaN about 0.07 eV of that comes from how the measured ones are defined. Changes within a host were good to 28%, and those over 0.1 eV had the right sign in 96% of pairs. Ten phonon energies were 37% too low, largely as they leave out the ions beyond the cell.", "light": "Missed. All 16 energies were too low, by 0.45 eV on average (17%; DD-r²SCAN's missed by 12% and HISS's by 11%) and by up to 1.3 in ZnO, though changes over 0.2 eV within a host all had the right sign. Ten widths in GaN were within 11% on average, but their order was unreliable.", "cross_sections": "Missed badly. 30 of 44 got a value. The 16 that release under three times their relaxation energy were off by a median factor of 10, and by up to 10⁵. The other 14 were off by a median factor of about 6,000, and by up to 10¹⁰ or more, nearly all too low, as were all 7 at attractive centres.", "barriers": "Missed. The cross-sections' own had a value for only 11, which missed by 0.02 eV on average, or as much as their size. Of the 16 classical barriers on the curves, 8 were under 0.1 eV, and the rest were 0.12 to 2.3 eV. So a high barrier or a small cross-section here doesn't show that the real capture is slow."}, "known_error": "A random sample, of 69 levels of 25 defects, was repeated in HSE06 in a cell about twice as large, at one k-point. In gaps over 2 eV the levels moved by 0.3% of the gap on average, the relaxation energies by 1.5% of their mean and the barriers by 5% of theirs. In narrower gaps those were 1.3%, 7% and 27%, the last mostly in a few cases. Cross-sections typically moved under twofold, but at worst by over 10⁵ (in Ge). By the later, fuller set of those repeats, about one in nine distances between the minima, and one in seven Huang–Rhys factors, moved by 10% or more. Searching 26 crossings in all coordinates changed their barriers by about 20% of their mean, and lowered 5 by over 0.1 eV. In a small cell, VASP's HSE06 repeated 172 sums of the two relaxation energies to 0.3% of their mean in the wider gaps, and to 0.5% in the narrower. In one more it ended in another electronic state, and was 55% higher. A barrier that rests on an extended curve is rough. Searching 61 defects again, with three times the random moves, found a lower state at 7 of their 183 stable charges (4%).", "definitions": "Q is the mass-weighted distance along the straight line from the higher charge's minimum (x = 0) to the lower's (x = 1). A charge's relaxation energy is its energy at the other's structure above its own minimum. Its phonon energy is from the cell's curvature along Q about that minimum, and its Huang–Rhys factor counts the phonons in its relaxation. A barrier on the curves is the least classical energy at which the two states meet, with the carrier at its band's edge. Tunnelling or a crossing off the line can make a real activation energy far lower, and a repulsive centre's field adds to it. Marcus's is (released − λ)²/4λ, for the mean relaxation energy λ, where the two are within twofold. A capture is inverted if it releases more than the final charge's relaxation energy. Light's energies are vertical ones, between the level and that band's edge. They're given where they lie in the gap and both charges keep the carrier on the defect, and don't show that it glows. A width is at half height, for a Gaussian. It takes one vibration along the line for all those in the cell, and so is narrower than they would give wherever soft and stiff ones both take part. A cross-section is for direct capture by many phonons alone, into one final structure, and is the coefficient over √(3kT/m), with the density-of-states mass. It leaves out capture through excited or hydrogen-like states, other vibrations, Auger capture and light, so a real one can be far larger. The carrier is taken to be in its band, though many oxides trap holes by themselves. A host's atom between the sites, with an empty site beside it, has sometimes just swung aside by about 1 Å, with its bonds whole. A small v is a vacancy.", "notes_with_values_in_HSE06_unless_they_name_another_method": ["In this host HSE06 traps a hole with no defect, about 0.18 eV from its band's edge. So a defect binds one only by as much as its level is deeper than that.", "Some of these results are doubtful; see the notes after them."], "band_gap_eV": {"HSE06": 5.29, "DD-r²SCAN": 6.01, "HISS": 6.14, "r²SCAN": 4.15}, "level_above_valence_band_eV": {"HSE06": 0.57, "DD-r²SCAN": 0.96, "HISS": 1.05, "r²SCAN": -0.07}, "distance_between_the_minima_u½Å": {"HSE06": 2.8, "DD-r²SCAN": 2.87, "HISS": 2.93, "r²SCAN": 2.44}, "longest_move_of_an_atom_Å": {"HSE06": 0.21, "DD-r²SCAN": 0.21, "HISS": 0.2, "r²SCAN": 0.17}, "part_of_each_relaxation_energy_from_ions_beyond_the_cell_eV": 0.27, "states": [{"charge": 2, "net_spin_μB": 2, "structure_in_HSE06": "One O lies between the sites, with 1 O at 1.45 Å, 3 Zr at 2.10 to 2.86 Å and 1 Ba at 2.75 Å. One Ba lies 0.51 Å from a 7-fold site of Zr, with 8 O at 2.44 to 3.00 Å. A 3-fold site of O is empty, 1.14 Å from the O and 1.64 Å from the Ba. Those two atoms are 2.75 Å apart.", "relaxation_is_a_rough_one_from_an_extended_curve_in": "HSE06, DD-r²SCAN, HISS and r²SCAN", "relaxation_energy_eV": {"HSE06": 1.23, "DD-r²SCAN": 1.2, "HISS": 1.4, "r²SCAN": 0.76}, "phonon_energy_meV": {"HSE06": 32, "DD-r²SCAN": 32, "HISS": 33, "r²SCAN": 27}, "Huang_Rhys_factor": {"HSE06": 33.0, "DD-r²SCAN": 32.0, "HISS": 37.0, "r²SCAN": 21.0}}, {"charge": 1, "net_spin_μB": 1, "structure_in_HSE06": "One O lies between the sites, with 1 O at 1.45 Å, 3 Zr at 2.11 to 2.85 Å and 1 Ba at 2.73 Å. One Ba lies 0.53 Å from a 7-fold site of Zr, with 8 O at 2.40 to 3.05 Å. A 3-fold site of O is empty, 1.16 Å from the O and 1.60 Å from the Ba. Those two atoms are 2.73 Å apart.", "relaxation_energy_eV": {"HSE06": 1.44, "DD-r²SCAN": 1.49, "HISS": 1.56, "r²SCAN": 0.98}, "phonon_energy_meV": {"HSE06": 37, "DD-r²SCAN": 37, "HISS": 37, "r²SCAN": 36}, "Huang_Rhys_factor": {"HSE06": 35.0, "DD-r²SCAN": 37.0, "HISS": 38.0, "r²SCAN": 23.0}}], "electron_capture": {"reaction": "Ba_Zr(+2) + e⁻ → Ba_Zr(+1)", "centre": "attractive", "energy_released_eV": {"HSE06": 4.72, "DD-r²SCAN": 5.05, "HISS": 5.08, "r²SCAN": 4.22}, "barrier_rests_on_an_extended_curve_in": "HSE06, DD-r²SCAN, HISS and r²SCAN", "barrier_on_the_curves_eV": {"r²SCAN": "over 2.5"}, "Marcus's_barrier_eV": {"HSE06": 2.15, "DD-r²SCAN": "over 2.5", "HISS": 2.19, "r²SCAN": "over 2.5"}, "emitted_light_eV": {"HSE06": 3.28, "DD-r²SCAN": 3.56, "HISS": 3.52, "r²SCAN": 3.24}, "its_width_at_0_K_eV": {"DD-r²SCAN": 0.61, "HISS": 0.62, "r²SCAN": 0.46}, "doubts_on_the_cross_section": "In HSE06 the capture releases over three times its relaxation energy, where one vibration gives far too little, and other routes usually take over. The coupling was taken at a minimum beyond the stretch over which the curves follow one orbital, so it may be another orbital's. An attractive centre often captures much faster through its hydrogen-like states.", "direct_multiphonon_cross_section_at_300_K_cm²": {"HSE06": "under 1e-24", "DD-r²SCAN": "under 1e-24", "HISS": "under 1e-24", "r²SCAN": "under 1e-24"}, "in_HSE06": {"coupling_eV_per_u½Å": 0.017, "coupling_taken_at": "Ba_Zr(+2)", "Sommerfeld_factor_at_300_K": 19.0}}, "hole_capture": {"reaction": "Ba_Zr(+1) + h⁺ → Ba_Zr(+2)", "centre": "repulsive", "energy_released_eV": {"HSE06": 0.57, "DD-r²SCAN": 0.96, "HISS": 1.05, "r²SCAN": -0.07}, "barrier_rests_on_an_extended_curve_in": "HSE06, DD-r²SCAN, HISS and r²SCAN", "barrier_on_the_curves_eV": {"DD-r²SCAN": 0.02, "HISS": 0.02}, "Marcus's_barrier_eV": {"HSE06": 0.11, "DD-r²SCAN": 0.03, "HISS": 0.03, "r²SCAN": 0.26}, "absorbed_light_that_frees_the_carrier_eV": {"HSE06": 2.01, "DD-r²SCAN": 2.45, "HISS": 2.62, "r²SCAN": 0.91}, "doubts_on_the_cross_section": "The coupling was taken at a minimum beyond the stretch over which the curves follow one orbital, so it may be another orbital's.", "direct_multiphonon_cross_section_at_300_K_cm²": {"HSE06": 7e-18, "DD-r²SCAN": 1.5e-16, "HISS": 1e-16, "r²SCAN": 1e-20}, "its_range_among_the_hybrids_in_decades": 1.3, "in_HSE06": {"coupling_eV_per_u½Å": 0.05, "coupling_taken_at": "Ba_Zr(+2)", "Sommerfeld_factor_at_300_K": 0.0033, "coefficient_at_300_K_cm³_per_s": 4.5e-11, "cross_section_cm²": {"150 K": 4.2e-19, "450 K": 2.9e-17}, "its_activation_energy_near_300_K_eV": 0.1}}, "agreement_between_methods": {"the_level_lies": {"in the gap's lower half": "HSE06, DD-r²SCAN and HISS", "outside the gap": "r²SCAN"}, "the_lower_barrier_on_the_curves_is": {"the hole's": "HSE06, DD-r²SCAN, HISS and r²SCAN"}, "the_electron's_capture_is": {"inverted": "HSE06, DD-r²SCAN, HISS and r²SCAN"}, "the_hole's_capture_is": {"not inverted": "HSE06, DD-r²SCAN, HISS and r²SCAN"}, "range_of_λ_among_the_hybrids_as_percent_of_its_mean": 11}, "atoms_in_HSE06": {"orbital_that_takes_the_carrier": "By Löwdin's projections at x = 0.5 and one k-point, which can make like atoms differ, it has 53% on O13 (mostly p) and 22% on O4 (mostly p), and 13% on the half of the atoms that is furthest from the defect.", "bonds_and_near_distances_that_change_most_Å_from_+2_to_+1": ["O4–O13 2.15 → 2.40", "O13–Zr6 2.175 → 2.008", "O14–Zr4 2.199 → 2.342", "Zr3–O13 2.328 → 2.194", "O12–Ba1 3.409 → 3.504", "O4–Zr5 2.203 → 2.111", "O4–Ba1 2.492 → 2.404"], "columns": "atom | place at x = 0, in Å from the defect's middle | move to x = 1, in Å | moments at x = 0 and 1, in μB | Bader charges likewise", "nearest_atoms": ["O1 | -1.15 0.44 -0.39 | -0.01 0.01 -0.01 | 0.00 0.00 | -0.76 -0.77", "Ba1 | 1.26 -0.61 0.42 | -0.06 -0.03 -0.02 | 0.06 0.05 | 1.61 1.60", "O2 | -2.44 0.48 -1.06 | -0.01 0.01 -0.01 | 0.00 0.00 | -0.73 -0.73", "Zr1 | -1.31 2.02 0.98 | -0.02 0.00 0.00 | 0.00 0.00 | 2.71 2.70", "Zr2 | -0.83 -0.58 -2.25 | 0.00 0.01 -0.01 | 0.00 0.00 | 2.69 2.68", "O3 | 0.52 -2.91 0.79 | 0.02 -0.03 -0.01 | 0.67 0.66 | -0.90 -0.91", "O4 | 2.68 0.79 1.91 | -0.20 -0.02 -0.05 | 0.27 0.01 | -1.21 -1.36", "O5 | 0.80 -1.58 -1.87 | 0.00 0.00 -0.06 | 0.01 0.00 | -1.31 -1.31", "O6 | 2.83 0.81 -1.01 | -0.01 -0.01 0.02 | 0.01 0.01 | -1.37 -1.37", "O7 | -0.35 0.90 2.46 | -0.04 0.02 0.01 | 0.00 0.00 | -1.37 -1.37", "O8 | 2.73 -2.06 2.04 | 0.02 0.02 -0.01 | 0.00 0.00 | -1.37 -1.37", "O9 | -1.95 -2.10 -0.76 | 0.01 0.01 0.00 | 0.00 0.00 | -1.38 -1.39", "O10 | -2.82 0.63 1.71 | -0.02 -0.01 0.00 | 0.00 0.00 | -1.40 -1.40", "O11 | 3.26 -2.08 -0.81 | -0.01 -0.01 -0.01 | 0.00 0.00 | -1.37 -1.37", "O12 | 0.58 2.68 0.95 | -0.05 0.06 0.02 | 0.00 0.00 | -1.35 -1.35", "Zr4 | 3.40 -0.61 3.39 | 0.05 0.13 -0.09 | 0.00 0.00 | 2.74 2.73", "Zr5 | 1.31 2.16 2.95 | -0.01 -0.01 -0.01 | 0.00 0.00 | 2.72 2.73", "O13 | 4.72 0.89 2.58 | 0.06 0.07 -0.03 | 0.62 0.00 | -0.94 -1.33", "O14 | 2.29 -2.07 4.60 | 0.01 0.01 -0.02 | 0.00 0.00 | -1.38 -1.38", "O15 | -0.09 -5.00 -0.01 | -0.01 -0.01 0.01 | 0.21 0.21 | -1.22 -1.22", "Zr6 | 6.43 2.20 2.90 | -0.06 -0.06 -0.02 | 0.02 0.00 | 2.73 2.73"]}, "curves_in_HSE06": {"columns": "x | Q in u½Å | the cell's energy in eV above its own minimum, of Ba_Zr(+2) | of Ba_Zr(+1). Brackets mark a point that the curve leaves out, as one charge's electrons are changing their state there or before it, and a dash one that wasn't obtained.", "points": ["-1.55 | -4.34 | 2.607 | (3.824)", "-1.15 | -3.23 | 1.410 | (2.627)", "-0.77 | -2.16 | 0.611 | (1.829)", "-0.39 | -1.10 | 0.152 | (1.368)", "0.00 | 0.00 | 0.000 | (1.171)", "0.25 | 0.70 | 0.059 | 0.696", "0.50 | 1.40 | 0.225 | 0.314", "0.75 | 2.10 | (0.471) | 0.079", "1.00 | 2.80 | (0.672) | 0.000", "1.33 | 3.74 | (0.829) | 0.146", "1.67 | 4.69 | (1.273) | 0.609", "2.01 | 5.64 | – | 1.411", "2.36 | 6.61 | – | 2.614"]}, "host_crystal": {"primitive_cell_Å": ["5.1534 0.0000 -0.0098", "0.0000 5.2249 0.0000", "-0.8617 0.0000 5.2606"], "supercell_matrix": [[-1, -2, -1], [1, -2, 1], [-2, 1, 1]], "nearest_image_Å": 12.5, "means_over_directions_in_r²SCAN": {"optical_permittivity": 4.86, "static_permittivity": 20.1, "mean_longitudinal_optical_phonon_meV": 87}, "masses_of_one_band_and_valley_in_HSE06": {"electron": {"density_of_states": 3.1, "harmonic_mean": 1.4}, "hole": {"density_of_states": 3.3, "harmonic_mean": 2.6}}}, "notes_on_the_results": {"notes_with_values_in_HSE06_unless_they_name_another_method": ["The search for starts, in HSE06 or r²SCAN, met a state well under its own lowest Ba_Zr(+2), at this charge or another, in which the host had rearranged further or another defect had formed. That state wasn't taken as a start.", "The search for starts, in HSE06 or r²SCAN, met a state well under its own lowest Ba_Zr(+1), at this charge or another, in which the host had rearranged further or another defect had formed. That state wasn't taken as a start.", "When the search's Ba_Zr(+2), which is 0.19 eV above the lowest, was given an electron, it relaxed to a state 0.22 eV above the lowest Ba_Zr(+1).", "In HSE06 the carrier changes its orbital on the defect between the minima. The curves keep to one orbital, so barriers beyond that change are less sure.", "In r²SCAN the level lies outside the gap, so one of the two charges would give up its carrier to a band.", "With no defect, this host traps two holes in HSE06 as an O–O bond, and this level is little deeper than that, if at all. "]}, "run_times": ["HSE06 relaxation and search for lower electronic states in our DFT code, 4 runs (144 atoms): 27 to 49 s each on one H100.", "HSE06 in our DFT code: both charges' relaxations, the points of both curves, and the searches for lower electronic states (144 atoms): 238 s on one H100.", "HSE06 relaxation of the perfect supercell, and band edges in the primitive cell, in our DFT code (144 atoms): 16 s on one H200.", "HSE06 electron–phonon couplings with the band edges in our DFT code (144 atoms): 96 s on one H100.", "DD-r²SCAN in our DFT code: both charges' relaxations, the points of both curves, and the searches for lower electronic states (144 atoms): 302 s on one H100.", "DD-r²SCAN relaxation of the perfect supercell, and band edges in the primitive cell, in our DFT code (144 atoms): 24 s on one H200.", "HISS in our DFT code: both charges' relaxations, the points of both curves, and the searches for lower electronic states (144 atoms): 337 s on one H100.", "HISS relaxation of the perfect supercell, and band edges in the primitive cell, in our DFT code (144 atoms): 33 s on one H200.", "r²SCAN in our DFT code: both charges' relaxations, the points of both curves, and the searches for lower electronic states (144 atoms): 1,323 s on 32 vCPUs (AMD EPYC 9755).", "r²SCAN relaxation of the perfect supercell, and band edges in the primitive cell, in our DFT code (144 atoms): 12 s on 32 vCPUs (AMD EPYC)."]}